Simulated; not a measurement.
{"formula": "K2TlPuBr6", "space_group": "P2_1/c", "property": "magnetic ordering temperature, exchange couplings and magnons", "method": {"name": "r²SCAN+U (U = 1 eV on Pu) fit to collinear orders' energies, with a classical Monte Carlo", "program": "The DFT code and UppASD 6.0.2", "known_error": "Our tests had too few crystals with such spins to give its error."}, "notes": ["These values belong to the calculated collinear order, which may well not be the real one, and another order would have others.", "The couplings are from the energies of collinear orders, with the relaxed crystal held. 13 runs were made, in cells of up to 40 atoms. The k-meshes have 8 to 12 points.", "The remaining notes are on the crystal's structure and ground state.", "With spin–orbit coupling a gap in r²SCAN+U is usually too narrow, so it needn't be nearer the real one than the gap without.", "r²SCAN+U can choose the wrong magnetic order, or give one to a crystal that really has none."], "caution": "Some of these results are doubtful; see the notes after them.", "structure": {"cell": {"a": 7.783, "b": 8.529, "c": 13.324, "beta": 122.42}, "sites": [["K", "4e", 0.2033, 0.0898, 0.7408], ["Tl", "2a", 0, 0, 0], ["Pu", "2d", 0.5, 0, 0.5], ["Br", "4e", 0.1369, 0.1722, 0.4401], ["Br", "4e", 0.2607, 0.7155, 0.4192], ["Br", "4e", 0.4119, 0.064, 0.2648]], "relaxed_in": "r²SCAN+U (U = 1 eV on Pu)", "starting_structure": "a calculated one from the Alexandria database"}, "values": {"curie_temperature_K": null}, "ground_state": {"method": "r²SCAN+U", "program": "dft", "energy_above_hull_meV_per_atom": 22, "magnetic_order": "ferromagnetic", "kind_of_order_is_decided_in_this_method": false}, "notes_on_the_results": {"notes": ["The fit is too poor for any of the figures below to be given as a value. Such a misfit comes from couplings of more than two spins, from orbitals that are filled differently in different orders, or from longer couplings than could be fitted.", "They are fitted to E = −Σ J e·e over pairs of unit vectors, so a positive J favours parallel spins. There are 4 couplings, out to 8.5 Å, which take in those of longer bonds. Of the couplings, 2 are too small to tell from none, and taken as none. The fit misses the energies by 0.01 meV per spin, where those energies span 0.07 meV per spin. The spins are Pu 5.0 μB, by the orders' net moments. Spin–orbit coupling is left out, and the functional describes the f moments of Pu badly, so what follows may be far from the truth.", "No coupling reaches 0.01 meV, so its spins are as good as free, and there are no values.", "The remaining notes are on the crystal's structure and ground state.", "The ground state's moments on plutonium are the spins alone, without the orbital moments that spin–orbit coupling brings. The real moments on plutonium, and their order, may be quite different, or they may vanish.", "The magnetic order is undecided, since the lowest states are too close to rank with confidence. The spins lie 7.8 Å or more apart and hardly couple, so they would be paramagnetic at all but the lowest temperatures."]}, "run_times": {"this_property": ["r²SCAN+U single point, 12 runs (spin-polarised): from 46 s to 2.9 min (both of those: 40 atoms, 9 k-points) on 16 vCPUs, summing to 21 min.", "r²SCAN+U single point (20 atoms, 12 k-points, spin-polarised): 2.2 min on 4 vCPUs (Intel Xeon).", "Together these used 5.8 vCPU-hours."]}}